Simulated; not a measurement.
{"formula": "TlV5S8", "space_group": "Cm", "property": "spontaneous polarisation and its reversal", "method": {"name": "r²SCAN, with a search for a non-polar structure from which the Berry phase could be followed, at 0 K", "program": "The DFT code, with our own scripts for that search", "known_error": "The error of these figures isn't known, since our tests against measurement counted no such run."}, "notes": ["Of three far references that were found, DFT was given only the one that a learned potential, PET-OMat, chose after relaxing each itself. No value here is the potential's.", "References were sought only in the crystal's primitive cell. An antipolar order that needs a larger cell wasn't tried, and could lie far lower, even below the crystal.", "The search can miss a real ferroelectric, as in our tests it did NaNO₂, which reverses by turning its groups.", "The values leave out spin–orbit coupling.", "The remaining notes are on the crystal's structure and ground state.", "r²SCAN can choose the wrong magnetic order, or give one to a crystal that really has none."], "caution": "Some of these results are doubtful; see the notes after them.", "values": {"spontaneous_polarisation_μC_per_cm2": null, "switching_barrier_upper_bound_meV_per_atom": null, "polar_well_depth_upper_bound_meV_per_atom": null, "ideal_switching_field_upper_bound_MV_per_cm": null}, "structure": {"cell": {"a": 17.69, "b": 3.495, "c": 8.598, "beta": 105.21}, "sites": [["Tl", "2a", 0, 0, 0], ["V", "2a", 0.1534, 0, 0.4715], ["V", "2a", 0.2067, 0, 0.8414], ["V", "2a", 0.4902, 0, 0.4981], ["V", "2a", 0.7841, 0, 0.1401], ["V", "2a", 0.8462, 0, 0.5097], ["S", "2a", 0.0718, 0, 0.6522], ["S", "2a", 0.2594, 0, 0.3322], ["S", "2a", 0.3327, 0, 0.0032], ["S", "2a", 0.4116, 0, 0.6785], ["S", "2a", 0.5799, 0, 0.3169], ["S", "2a", 0.6586, 0, 0.9797], ["S", "2a", 0.7372, 0, 0.6525], ["S", "2a", 0.9214, 0, 0.3272]], "relaxed_in": "r²SCAN", "starting_structure": "a measured one from the Crystallography Open Database"}, "ground_state": {"method": "r²SCAN", "program": "dft", "energy_above_hull_meV_per_atom": 0, "magnetic_order": "ferrimagnetic"}, "notes_on_the_results": {"notes": ["This run failed a check, so its figures are only in these notes, as calculated, and aren't given as values. The non-polar structure that was found is so distant that, without a firm path to it, it says little of the polar well.", "No polarisation or barrier is given. The reference is a non-polar structure halfway to the reversed crystal, but it came out with no gap, or one under 0.15 eV, which in a magnet may be a failing of the calculation. Each atom is taken straight to a nearby place of its kind in the reversed copy, so routes on which a group turns far, and most on which layers slide, aren't tried.", "Relaxed with its symmetry held, the reference has space group C2/m, and came out 7.7 meV per atom above the crystal.", "With its own axes and origin, it has a = 16.816 Å, b = 3.501 Å, c = 11.868 Å and beta = 132.47°, with Tl at 2a (0, 0, 0), V at 2c (0, 0, 0.5), V at 4i (0.1601, 0, 0.4661), V at 4i (0.3234, 0, 0.1476), S at 4i (0.0401, 0, 0.7348), S at 4i (0.3036, 0, 0.9353), S at 4i (0.3439, 0, 0.6726) and S at 4i (0.3636, 0, 0.4017).", "This reference did relax, but we give no depth for the polar well where a calculation on its route failed or is in doubt.", "The search found only far references, which take a large shear, or a shift of over 1.2 Å for some atom or 0.56 Å as a root mean square. A real crystal may well not switch by so long a route.", "The remaining notes are on the crystal's structure and ground state.", "Its volume ends 8% larger than in the measured structure from which it began, which is beyond the usual error.", "The crystal's relaxation began in space group C2 with 14 atoms in the primitive cell, and didn't keep that symmetry.", "Calculated moments can open a gap as narrow as this crystal's in one that is really a metal, as r²SCAN's do in TaSe₂, though a real gap may also be wider."]}, "run_times": {"this_property": ["The learned potential PET-OMat, screening of polarisation-switching paths (14 atoms, 3 paths): 27 s on 4 vCPUs (AMD EPYC).", "r²SCAN relaxation, 3 runs (14 atoms, spin-polarised): from 35 s (162 k-points, 5 steps) to 55 s (384 k-points, 2 steps) on 16 vCPUs (AMD EPYC), summing to 2.3 min.", "Together these used 39 vCPU-minutes."]}}